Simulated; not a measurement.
{"formula": "Sr2Ag16In", "space_group": "R3m", "property": "plasma frequency and Fermi velocity", "method": {"name": "r²SCAN", "program": "The DFT code and BoltzTraP2 26.3.1", "known_error": "In our tests on 28 metals, its plasma frequencies missed the measured ones by 13% in the median and were mostly too high, most of all in the magnets Fe and FeSn, at 1.7 and 2.6 times the measured."}, "notes": ["BoltzTraP2 interpolated the bands from 3488 irreducible k-points. The sums over the Fermi surface are at 300 K, without spin–orbit coupling. The plasma frequency is Drude's, unscreened. All electrons are taken to have one mean free path λ, which isn't calculated. Correlations that make electrons heavier are left out."], "structure": {"cell": {"a": 9.702, "c": 14.181}, "sites": [["Sr", "3a", 0, 0, 0], ["Sr", "3a", 0, 0, 0.311], ["Ag", "3a", 0, 0, 0.5532], ["Ag", "9b", 0.1656, 0.8344, 0.4846], ["Ag", "9b", 0.1669, 0.8331, 0.1386], ["Ag", "9b", 0.1682, 0.8318, 0.8315], ["Ag", "18c", -0.0001, 0.3014, 0.6508], ["In", "3a", 0, 0, 0.7494]], "relaxed_in": "r²SCAN", "starting_structure": "a calculated one from the Alexandria database"}, "values": {"plasma_frequency_eV": 4.95, "rms_fermi_velocity_1e5_m_per_s": 7.43, "resistivity_times_mean_free_path_1e-16_ohm_m2": 16.0, "lowest_plasma_frequency_eV": 4.62, "highest_plasma_frequency_eV": 5.54, "resistivity_times_mean_free_path_along_best_axis_1e-16_ohm_m2": 13.8, "resistivity_times_mean_free_path_along_worst_axis_1e-16_ohm_m2": 17.3}, "ground_state": {"method": "r²SCAN", "program": "dft", "energy_above_hull_meV_per_atom": 18, "magnetic_order": "none"}, "notes_on_the_results": {"notes": ["The plasma frequency is 4.62 eV in the ab plane and 5.54 along c, with a root mean square of 4.95. On their own k-mesh, these sums have 0.34 states per eV and atom at the Fermi level.", "The resistivity times λ is 17.3 × 10⁻¹⁶ Ω m² in the ab plane and 13.8 along c, with a harmonic mean of 16.0."]}, "run_times": {"this_property": ["r²SCAN single point with band energies, 18 runs (19 atoms, 112 k-points): from 23 s (bands at 31 k-points) to 4.5 min (bands at 581 k-points) on 16 vCPUs, summing to 46 min.", "BoltzTraP2, band interpolation and Boltzmann transport, 5 runs (19 atoms): from 3 s (6 bands, 31 irreducible k-points) to 11 s (7 bands, 1,248 irreducible k-points) on 4 vCPUs (AMD EPYC), summing to 31 s.", "BoltzTraP2, band interpolation and Boltzmann transport (19 atoms, 7 bands, 3,488 irreducible k-points): 47 s on 32 vCPUs (AMD EPYC).", "Together these used 13 vCPU-hours."]}}